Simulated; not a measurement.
{"formula": "BaSr2Ga2", "space_group": "Cmc2_1", "property": "Bader charges", "method": {"name": "r²SCAN+rVV10, with Bader's analysis of the density", "program": "our DFT code", "known_error": "In our tests on over 100 crystals, our DFT code's and VASP's mean charges of an element differed by 0.01 e in the median, and by about 0.3 e at most, in perchlorates, where our DFT code's match a calculation with all the electrons."}, "notes": ["Sites are numbered by element in the order of the structure's list, and are given only where an element's atoms differ by 0.05 e or more.", "A Bader charge is not an oxidation state: in a salt it's usually smaller, and in an alloy it also counts how the atoms share the space.", "Our own script averages the atoms' charges, and gives any maximum of the density on a bond between two like atoms of a non-metal or metalloid to those atoms.", "Electrons between the atoms, as in an electride, count as an atom's unless the density has a maximum there."], "caution": "The crystal's structure or ground state is in some doubt; see the notes after the results.", "values": {"mean_charges_e": {"Ba": 0.91, "Sr": 0.91, "Ga": -1.36}, "charges_of_unlike_sites_e": {"Sr1": 1.29, "Sr2": 0.52}, "mean_basin_volumes_Å3": {"Ba": 39.5, "Sr": 35.8, "Ga": 39.4}}, "structure": {"cell": {"a": 4.421, "b": 25.361, "c": 6.777}, "sites": [["Ba", "4a", 0, 0.1053, 0], ["Sr", "4a", 0, 0.27, 0.2256], ["Sr", "4a", 0, 0.4411, 0.9994], ["Ga", "4a", 0, 0.1546, 0.4796], ["Ga", "4a", 0, 0.3272, 0.7749]], "relaxed_in": "r²SCAN+rVV10", "starting_structure": "a calculated one from the Alexandria database"}, "ground_state": {"method": "r²SCAN+rVV10", "program": "our DFT code", "energy_above_hull_meV_per_atom": 50, "magnetic_order": "none", "kind_of_order_is_decided_in_this_method": false}, "notes_on_the_results": {"notes": ["The remaining notes are on the crystal's structure and ground state.", "A rougher run with a net moment of 1 μB held in the primitive cell lay 5.5 meV per atom lower, so a state with moments probably lies lower."]}, "run_times": {"this_property": ["Our DFT code, r²SCAN+rVV10 single point with Bader charges (10 atoms, 288 k-points): 25 s on 16 vCPUs (AMD EPYC)."]}}